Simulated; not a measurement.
{"formula": "ScZrCu6", "space_group": "Pmm2", "property": "orbital make-up of the electronic states", "method": {"name": "r²SCAN, with Löwdin's projections of the states", "program": "our DFT code", "known_error": "In our tests on 61 crystals, our DFT code and VASP agreed within 0.05 eV on a centre and 1 point on a share nine times in ten, but another choice of orbitals often changes a share by 10 to 60% of itself, and typically moves a centre by 0.1 eV, or by 0.3 for an early metal's d and 0.7 for a metal's p."}, "notes": ["Our DFT code projects the states on free atoms' orbitals, made orthogonal by Löwdin's method, and our own script averages over energy, so counts and shares are approximate.", "A shell's centre is the mean energy of the middle 80% of its filled states, over all its element's atoms, and its marks are the means around their 10% and 90% points. Its count includes its share of the bonds, so a formally empty shell has one too.", "Energies are from the Fermi level, and states are counted down to −12 eV, or −17 for Sc 3d and Zr 4d. A shell may have gaps between its marks, so its centre is a mean and needn't be a level. Weight in a distant band can pull a mark far out, and the centre too.", "Densities of states are of both spins, and are converged to about 5%, except beside narrow peaks and in dips. Those at the Fermi level are averaged over about 0.1 eV, so beside a steep edge they take in its tail.", "The rest of the states lies in shells that aren't named, such as most elements' outer s, or in no orbital, as between the atoms. Most metals' empty p shells aren't projected on, so their neighbours' counts and shares take in part of that weight.", "The d shell of Sc is wide enough to take in part of the neighbours' states, so its weight in the filled states and at the Fermi level can be too high."], "structure": {"cell": {"a": 4.417, "b": 5.541, "c": 4.589}, "sites": [["Sc", "1a", 0, 0, 0], ["Zr", "1d", 0.5, 0.5, 0.3025], ["Cu", "1b", 0, 0.5, 0.9528], ["Cu", "1c", 0.5, 0, 0.3442], ["Cu", "2g", 0, 0.2539, 0.4934], ["Cu", "2h", 0.5, 0.2409, 0.8069]], "relaxed_in": "r²SCAN", "starting_structure": "a calculated one from the Open Quantum Materials Database"}, "values": {"filled_shells": {"Sc 3d": {"electrons_per_atom": 2.0, "centre_eV": -2.39, "lower_mark_eV": -4.9, "upper_mark_eV": -0.3}, "Zr 4d": {"electrons_per_atom": 3.4, "centre_eV": -2.55, "lower_mark_eV": -5.1, "upper_mark_eV": -0.3}, "Cu 3d": {"electrons_per_atom": 9.7, "centre_eV": -3.31, "lower_mark_eV": -4.4, "upper_mark_eV": -2.4}}, "states_at_the_fermi_level_per_eV_per_atom": 0.47, "mean_states_per_eV_per_atom_in_ranges_from_the_fermi_level": {"−1.5 to 0 eV": 0.48, "−0.3 to 0 eV": 0.43, "0 to 0.3 eV": 0.53, "0 to 1.5 eV": 0.43}, "shares_at_the_fermi_level_percent": {"Zr 4d": 31, "Sc 3d": 19, "Cu 3d": 15, "the rest": 35}, "states_at_the_fermi_level_per_eV_per_atom_of_its_element": {"Sc 3d": 0.71, "Zr 4d": 1.19, "Cu 3d": 0.096}}, "ground_state": {"method": "r²SCAN", "program": "our DFT code", "energy_above_hull_meV_per_atom": 41, "magnetic_order": "none"}, "notes_on_the_results": {"notes": ["Within 1.5 eV of the Fermi level the density of states, per eV and atom and averaged over about 0.1 eV, is highest (0.65) at the upper end of that range. Within 1.5 eV of the Fermi level it is lowest (0.33) at +0.85 eV."]}, "run_times": {"this_property": ["Our DFT code, r²SCAN single point with density of states (8 atoms, 448 k-points, 2,520-point k-mesh for the density of states): 46 s on 16 vCPUs (AMD EPYC)."]}}